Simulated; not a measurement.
{"formula": "TiAuGa", "space_group": "Immm", "property": "Mössbauer parameters", "of": {"nucleus": "197Au"}, "method": {"name": "r²SCAN", "program": "dft", "known_error": "Those of linear gold(I) were 11 to 38% too small, and those of square-planar gold(III) up to 1.9 mm/s off, most of all where the measured one is near zero. These runs use the DFT code's usual PAW data, as the ground state did."}, "notes": ["The hyperfine field rests on the calculated magnetic order, leaves out its orbital and dipolar parts, which can be as large, and isn't given as a value. It has hardly been tested at this nucleus, and may be several times off.", "Spin–orbit coupling is left out, which can move the gradients at and beside Au. In our tests it moved some heavy elements' by next to nothing, and Bi's in Bi₂Se₃ by over half.", "The gradients are those of the magnetic state, whose order, uneven filling of the orbitals or slight distortion can give a site a gradient or an asymmetry that the structure's symmetry forbids.", "The line was fitted to shifts from −1.47 to +2.45 mm/s, so one outside that range may be further off.", "The remaining notes are on the crystal's structure and ground state.", "r²SCAN can give a metal moments that are too large, or that the real one lacks, and can choose the wrong order."], "caution": "The crystal's structure or ground state is in some doubt; see the notes after the results.", "values": {"sites": {"Au": {"isomer_shift_mm_per_s": null, "quadrupole_splitting_mm_per_s": 1.73, "Vzz_1e21_V_per_m2": 15.9, "asymmetry": 0.41, "Vzz_axis": "along b", "contact_hyperfine_field_T": null}}}, "structure": {"cell": {"a": 4.372, "b": 5.833, "c": 7.697}, "sites": [["Ti", "4g", 0, 0.2547, 0], ["Au", "4i", 0, 0, 0.326], ["Ga", "4j", 0.5, 0, 0.1618]], "relaxed_in": "r²SCAN", "starting_structure": "a calculated one from the Alexandria database"}, "ground_state": {"method": "r²SCAN", "program": "dft", "energy_above_hull_meV_per_atom": 31, "magnetic_order": "antiferromagnetic"}, "notes_on_the_results": {"notes": ["The parameters are for atoms at rest. Velocities are for the γ ray of 77.3 keV. The splitting has the sign of eQVzz, for the ground level's tabulated quadrupole moment Q of +547 mb (Stone, IAEA, INDC(NDS)-0833, 2021).", "At Au the isomer shift comes out as +3.86 mm/s.", "At Au the calculation gives a contact hyperfine field of size 8.6 T.", "By Löwdin's projections in the DFT code, Au's d orbitals hold 9.53 electrons, and dxy + dx²−y² − (dxz + dyz)/2 − dz² is −0.06, with z along the axis of Vzz. These counts move charge from anions to cations, so they compare only between sites with like neighbours, and to about 0.03 electron. A positive imbalance makes Vzz more positive, but uneven p orbitals, which aren't counted, often outweigh it.", "The isomer shift is against a source in Pt, from the density at the nucleus by a straight line that is fitted to the measured shifts of 12 sites. It misses those by nearly a fifth of their range, so the shift isn't given as a value.", "The remaining notes are on the crystal's structure and ground state.", "The crystal lies 31 meV per atom above another structure of this formula, one from our own calculations in space group P6_3mc.", "In its magnetic order, a distortion strains the crystal by up to 0.2% and shifts atoms by up to 0.01 Å, which is averaged out in the structure that is given."]}, "run_times": {"this_property": ["r²SCAN single point with electric field gradients (12 atoms, 980 k-points, spin-polarised): 2.0 min on 16 vCPUs (Intel Xeon).", "r²SCAN single point with electric field gradients on a coarser k-mesh as a check (12 atoms, 480 k-points, spin-polarised): 44 s on 16 vCPUs (Intel Xeon).", "r²SCAN single point (12 atoms, 504 k-points, spin-polarised): 27 s on 16 vCPUs (AMD EPYC).", "Together these used 51 vCPU-minutes."]}}